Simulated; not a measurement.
{"formula": "PbCrO4", "space_group": "P2_1/c", "property": "electric field gradients and quadrupole couplings", "method": {"name": "r²SCAN", "program": "dft", "known_error": "In our tests on 74 crystals, 83 quadrupole couplings of various elements lay typically 10% from the measured ones, and within 25% four times in five, though small ones can be far off."}, "notes": ["The gradients are for atoms at rest. Vzz is the tensor's principal value of largest size. A coupling is the size of eQVzz/h, for the isotope's tabulated quadrupole moment Q (Stone, IAEA, INDC(NDS)-0833, 2021). A site's number counts its element's sites in the structure's order.", "Spin–orbit coupling is left out, which can move the gradients at and beside Pb. In our tests it moved some heavy elements' by next to nothing, and Bi's in Bi₂Se₃ by over half.", "We haven't compared a gradient at Pb with measurement, so the known error doesn't cover it.", "The remaining notes are on the crystal's structure and ground state.", "The gap in r²SCAN is typically 20 to 30% too narrow, by our tests."], "caution": "Some of these results are doubtful; see the notes after them.", "values": {"sites": {"Pb": {"Vzz_1e21_V_per_m2": 8.3, "asymmetry": 0.3}, "Cr": {"Vzz_1e21_V_per_m2": -1.66, "asymmetry": 0.89, "isotope": "53Cr", "quadrupole_coupling_size_MHz": 6.02, "highest_NQR_line_MHz": 3.38}, "O1": {"Vzz_1e21_V_per_m2": 3.23, "asymmetry": 0.49, "Vzz_axis": "towards a neighbouring Cr", "isotope": "17O", "quadrupole_coupling_size_MHz": 2.0, "highest_NQR_line_MHz": 0.576}, "O2": {"Vzz_1e21_V_per_m2": 2.99, "asymmetry": 0.97, "Vzz_axis": "towards a neighbouring Cr", "isotope": "17O", "quadrupole_coupling_size_MHz": 1.85, "highest_NQR_line_MHz": 0.492}, "O3": {"Vzz_1e21_V_per_m2": 3.46, "asymmetry": 0.63, "Vzz_axis": "towards a neighbouring Cr", "isotope": "17O", "quadrupole_coupling_size_MHz": 2.14, "highest_NQR_line_MHz": 0.601}, "O4": {"Vzz_1e21_V_per_m2": -3.16, "asymmetry": 0.96, "Vzz_axis": "at 86° to its shortest bond (to Cr)", "isotope": "17O", "quadrupole_coupling_size_MHz": 1.96, "highest_NQR_line_MHz": 0.521}}}, "structure": {"cell": {"a": 6.804, "b": 7.437, "c": 8.741, "beta": 127.17}, "sites": [["Pb", "4e", 0.1803, 0.1406, 0.2825], ["Cr", "4e", 0.3206, 0.6649, 0.2013], ["O", "4e", 0.1436, 0.6556, 0.6268], ["O", "4e", 0.1937, 0.509, 0.2486], ["O", "4e", 0.3472, 0.5995, 0.0333], ["O", "4e", 0.3983, 0.2114, 0.1125]], "relaxed_in": "r²SCAN", "starting_structure": "a measured one from the Crystallography Open Database"}, "ground_state": {"method": "r²SCAN", "program": "dft", "energy_above_hull_meV_per_atom": 0, "magnetic_order": "none"}, "notes_on_the_results": {"notes": ["By Löwdin's projections, O1's p orbital along the axis of Vzz holds 1.51 electrons, and the two across it 1.62 each on average; O3's p orbital along the axis of Vzz holds 1.51 electrons, and the two across it 1.63 each on average; O4's p orbital along the axis of Vzz holds 1.64 electrons, and the two across it 1.54 each on average. These counts move charge from anions to cations, so they compare only between sites with like neighbours, and to about 0.03 electron. In our tests an imbalance of under 0.2 electron followed the gradient poorly.", "Where the asymmetry is near 1, Vzz's sign and axis say little."]}, "run_times": {"this_property": ["r²SCAN single point with electric field gradients (24 atoms, 120 k-points): 15 s on 16 vCPUs (AMD EPYC).", "r²SCAN single point (24 atoms, 120 k-points): 17 s on 16 vCPUs (AMD EPYC).", "Together these used 8.5 vCPU-minutes."]}}